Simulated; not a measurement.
{"formula": "CaFeN3", "space_group": "Cmcm", "property": "phonon spectrum", "method": {"name": "harmonic phonons by finite displacements in r²SCAN", "program": "Our DFT code for the forces and phonopy 4.13 for the interpolation, with our own scripts for the force constants and sums", "known_error": "In our tests of r²SCAN, 11 of 136 crystals with a measured structure had an imaginary mode, and in 7 crystals whose lowest mode was at 20i to 73i cm⁻¹, VASP's lay within 9 cm⁻¹ of it."}, "notes": ["The force constants are from frozen waves at 6 distinct wavevectors, on a superlattice that is at least 7 Å across.", "The electrons are smeared by 0.15 eV, which weakens any anomaly that comes from the Fermi surface.", "The zone's boundary is listed only where a wave doubles the cell.", "The k-points can move a metal's low modes far: in our tests a denser mesh raised one by half in one metal, and made a large imaginary one real in another.", "The dispersion's lines are in the reciprocal axes of the conventional cell, and run from Γ up to the wave that doubles the primitive cell. A point with * is interpolated, which is least sure for the lowest branches, and can make a real mode imaginary. On a superlattice under 10 Å across, a low mode with * can be off by half or more, as one was in our test of HfVGe.", "A negative frequency is an imaginary one.", "Wavevectors q are in the reciprocal axes of the conventional cell. After ≡ comes the shortest equivalent one.", "The remaining notes are on the crystal's structure and ground state.", "r²SCAN can give a metal moments that are too large, or that the real one lacks, and can choose the wrong order."], "caution": "Some of these results are doubtful; see the notes after them.", "values": {"has_imaginary_modes": true, "most_imaginary_frequency_cm-1": -165, "most_imaginary_at": "Γ", "highest_frequency_cm-1": 1617, "optical_frequencies_at_gamma_cm-1": [-165, -144, -66, -63, 33, 81, 151, 155, 162, 224, 226, 226, 246, 281, 293, 305, 306, 346, 399, 445, 458, 502, 506, 769, 848, 1554, 1617], "frequencies_at_zone_boundary_cm-1": {"q = (1, 0, 0) ≡ (0, 1, 0)": [-151, -134, -58, 44, 77, 81, 85, 113, 116, 130, 141, 151, 190, 201, 209, 244, 253, 265, 302, 337, 346, 393, 454, 471, 505, 506, 770, 855, 1574, 1611], "q = (1, 0, 1/2) ≡ (0, 1, 1/2)": [-147, -147, 74, 74, 85, 85, 101, 101, 113, 113, 201, 201, 224, 224, 244, 244, 269, 269, 317, 317, 326, 326, 465, 465, 502, 502, 829, 829, 1596, 1596], "q = (0, 0, 1/2)": [-124, -124, -57, -57, 76, 76, 106, 106, 154, 154, 163, 163, 228, 228, 238, 238, 255, 255, 330, 330, 352, 352, 456, 456, 500, 500, 832, 832, 1593, 1593], "q = (1/2, 1/2, 0)": [-97, -34, -24, 59, 112, 119, 132, 142, 151, 153, 169, 198, 226, 226, 255, 262, 296, 297, 314, 345, 421, 422, 429, 430, 544, 549, 779, 808, 1541, 1549], "q = (1/2, 1/2, 1/2)": [37, 37, 75, 75, 120, 120, 122, 122, 177, 177, 206, 206, 232, 232, 256, 256, 286, 286, 343, 343, 417, 417, 425, 425, 543, 543, 793, 793, 1549, 1549]}, "dispersion_cm-1": {"(ζ, 0, 0)": {"ζ = 0": [-165, -144, -66, -63, 0, 0, 0, 33, 81, 151, 155, 162, 224, 226, 226, 246, 281, 293, 305, 306, 346, 399, 445, 458, 502, 505, 769, 848, 1554, 1617], "ζ = 1/2*": [-71, -67, -18, 41, 95, 120, 122, 138, 154, 184, 185, 187, 212, 227, 251, 267, 295, 296, 316, 343, 421, 424, 427, 430, 544, 549, 779, 808, 1541, 1549], "ζ = 1": [-151, -134, -58, 44, 77, 81, 85, 113, 116, 130, 141, 151, 190, 201, 209, 244, 253, 265, 302, 337, 346, 393, 454, 471, 505, 506, 770, 855, 1574, 1611]}, "(0, ζ, 0)": {"ζ = 0": [-165, -144, -66, -63, 0, 0, 0, 33, 81, 151, 155, 162, 224, 226, 226, 246, 281, 293, 305, 306, 346, 399, 445, 458, 502, 505, 769, 848, 1554, 1617], "ζ = 1/2*": [-159, -139, -57, 10, 38, 43, 53, 89, 94, 138, 143, 169, 188, 228, 237, 245, 246, 283, 304, 324, 346, 396, 447, 467, 503, 506, 770, 851, 1563, 1615], "ζ = 1": [-151, -134, -58, 44, 77, 81, 85, 113, 116, 130, 141, 151, 190, 201, 209, 244, 253, 265, 302, 337, 346, 393, 454, 471, 505, 506, 770, 855, 1574, 1611]}, "(0, 0, ζ)": {"ζ = 0": [-165, -144, -66, -63, 0, 0, 0, 33, 81, 151, 155, 162, 224, 226, 226, 246, 281, 293, 305, 306, 346, 399, 445, 458, 502, 505, 769, 848, 1554, 1617], "ζ = 1/4*": [-144, -137, -69, -24, 41, 53, 70, 93, 144, 152, 154, 158, 204, 232, 233, 238, 273, 289, 303, 311, 344, 390, 449, 458, 501, 503, 792, 849, 1567, 1611], "ζ = 1/2": [-124, -124, -57, -57, 76, 76, 106, 106, 154, 154, 163, 163, 228, 228, 238, 238, 255, 255, 330, 330, 352, 352, 456, 456, 500, 500, 832, 832, 1593, 1593]}}, "density_of_states": {"bin_width_cm-1": 100, "percent_of_modes": [13, 20, 22, 12, 7, 7, 0, 3, 4, 0, 0, 0, 0, 0, 0, 6, 1], "percent_imaginary": 6.8}, "mean_frequency_cm-1": null, "zero_point_energy_meV_per_atom": null, "vibrational_entropy_J_per_K_mol_atoms": null, "isochoric_heat_capacity_J_per_K_mol_atoms": null}, "structure": {"cell": {"a": 3.964, "b": 11.344, "c": 5.668}, "sites": [["Ca", "4c", 0, 0.3895, 0.25], ["Fe", "4c", 0, 0.0994, 0.25], ["N", "4a", 0, 0, 0], ["N", "8g", 0.1539, 0.7062, 0.25]], "relaxed_in": "r²SCAN", "starting_structure": "a calculated one from the Alexandria database"}, "ground_state": {"method": "r²SCAN", "program": "our DFT code", "energy_above_hull_meV_per_atom": 101, "magnetic_order": "antiferromagnetic"}, "notes_on_the_results": {"notes": ["The imaginary modes weren't calculated again with more k-points, although too few can make one where the bands are steep.", "There are imaginary modes at 5 of the 6 wavevectors that were calculated. The lowest calculated mode is 165i cm⁻¹ at Γ. It has 100% of its kinetic energy on N. N moves furthest. So in r²SCAN the crystal would distort at 0 K, but that functional can invent such a mode in a magnetic metal. In our test it gave a stable ferromagnet (hcp Co) a mode of about 250i cm⁻¹ in two codes, where PBEsol has a real one at 266 cm⁻¹.", "The sums over the modes don't count as values, since they need every mode to be real. With every imaginary mode, which is 6.8% of all, taken as a real one of the same size, the sums over the zone give a mean frequency of 365 cm⁻¹, a zero-point energy of 67.9 meV per atom, and at 298 K an entropy of 25.2 and a heat capacity of 19.5 J/(K·mol of atoms). The lowest gap in the spectrum runs from 485 to 500 cm⁻¹.", "It's calculated as a metal, without LO–TO splitting, so if the real crystal has a gap, the top of each band of modes may be too low.", "The forces are those of its calculated antiferromagnetic order at 0 K.", "The remaining notes are on the crystal's structure and ground state.", "The ground state's bands, in r²SCAN, touch or overlap only slightly, and that functional can close a real gap."]}, "run_times": {"this_property": ["Our DFT code, r²SCAN single point, 48 runs (spin-polarised): from 31 s (10 atoms, 512 k-points) to 84 s (20 atoms, 256 k-points) on 16 vCPUs, summing to 47 min.", "phonopy, phonon spectrum and thermal properties from given force constants (10 atoms): 2 s on 4 vCPUs (AMD EPYC).", "phonopy, phonon density of states from given force constants (10 atoms): 2 s on 4 vCPUs (AMD EPYC).", "phonopy, phonon dispersion from given force constants (10 atoms): 2 s on 4 vCPUs (AMD EPYC).", "Together these used 13 vCPU-hours."]}}